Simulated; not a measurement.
{"formula": "La6Ru3Au", "space_group": "P2_1/m", "property": "Mössbauer parameters", "of": {"nucleus": "197Au"}, "method": {"name": "r²SCAN", "program": "dft", "known_error": "Those of linear gold(I) were 11 to 38% too small, and those of square-planar gold(III) up to 1.9 mm/s off, most of all where the measured one is near zero."}, "notes": ["Spin–orbit coupling is left out, which can move the gradients at and beside Au. In our tests it moved some heavy elements' by next to nothing, and Bi's in Bi₂Se₃ by over half.", "The line was fitted to shifts from −1.47 to +2.45 mm/s, so one outside that range may be further off."], "values": {"sites": {"Au": {"isomer_shift_mm_per_s": null, "quadrupole_splitting_mm_per_s": -0.39, "Vzz_1e21_V_per_m2": -3.7, "asymmetry": 0.13, "Vzz_axis": "at 67° to its shortest bond (to La)"}}}, "structure": {"cell": {"a": 12.091, "b": 4.222, "c": 11.989, "beta": 109.53}, "sites": [["La", "2e", 0.0496, 0.25, 0.4007], ["La", "2e", 0.1071, 0.25, 0.9423], ["La", "2e", 0.3765, 0.25, 0.5488], ["La", "2e", 0.5678, 0.25, 0.9073], ["La", "2e", 0.734, 0.25, 0.2394], ["La", "2e", 0.7866, 0.25, 0.7378], ["Ru", "2e", 0.0378, 0.25, 0.1769], ["Ru", "2e", 0.3413, 0.25, 0.9046], ["Ru", "2e", 0.7878, 0.25, 0.4895], ["Au", "2e", 0.4304, 0.25, 0.3]], "relaxed_in": "r²SCAN", "starting_structure": "a calculated one from the Alexandria database"}, "ground_state": {"method": "r²SCAN", "program": "dft", "energy_above_hull_meV_per_atom": 34, "magnetic_order": "none"}, "notes_on_the_results": {"notes": ["The parameters are for atoms at rest. Velocities are for the γ ray of 77.3 keV. The splitting has the sign of eQVzz, for the ground level's tabulated quadrupole moment Q of +547 mb (Stone, IAEA, INDC(NDS)-0833, 2021).", "At Au the isomer shift comes out as +7.81 mm/s.", "At Au, a coarser mesh of k-points changes the quadrupole splitting by 0.03 mm/s.", "By Löwdin's projections in the DFT code, Au's d orbitals hold 9.64 electrons, and dxy + dx²−y² − (dxz + dyz)/2 − dz² is 0.00, with z along the axis of Vzz. These counts move charge from anions to cations, so they compare only between sites with like neighbours, and to about 0.03 electron. A positive imbalance makes Vzz more positive, but uneven p orbitals, which aren't counted, often outweigh it.", "The isomer shift is against a source in Pt, from the density at the nucleus by a straight line that is fitted to the measured shifts of 12 sites. It misses those by nearly a fifth of their range, so the shift isn't given as a value."]}, "run_times": {"this_property": ["r²SCAN single point with electric field gradients (20 atoms, 360 k-points): 2.2 min on 16 vCPUs (Intel Xeon).", "r²SCAN single point with electric field gradients on a coarser k-mesh as a check (20 atoms, 144 k-points): 3.4 min on 4 vCPUs (Intel Xeon).", "r²SCAN single point (20 atoms, 144 k-points): 43 s on 16 vCPUs (AMD EPYC).", "Together these used 61 vCPU-minutes."]}}